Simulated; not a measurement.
{"property": "hyperfine couplings of a paramagnetic defect, as ESR and ENDOR would see them", "host": "wurtzite GaN", "formula": "GaN", "defect": "Pd on a site of Ga", "symbol": "Pd_Ga", "charge": -1, "spin_S": "1", "method": "Every coupling is calculated by DFT, and not measured, in the plane-wave PAW program VASP 6.6.1 (a patched build), with the tensors as in Szász, Hornos, Marsman and Gali (Phys. Rev. B 88, 075202). Each is under its method's name: the screened hybrid HSE06; DD-PBE0, an unscreened hybrid with a share of 1/ε∞ = 0.184 of exact exchange (with ε∞ from r²SCAN in our DFT code); the meta-GGA r²SCAN; or the GGA PBEsol. With less exact exchange a trapped carrier tends to spread further. The cell has 156 sites, on r²SCAN's lattice from our DFT code, with one mean-value k-point, a cutoff of 405 eV and the PAW files Ga_d_GW, N and Pd_sv_GW. The starting structure and the spin came from an earlier search over sites, shapes and spins, in r²SCAN and HSE06 in our DFT code. HSE06 relaxed it at that spin, aiming at forces under 0.05 eV/Å. Each method was then made self-consistent at that one structure and spin, from HSE06's orbitals. To show the one k-point's error, which is probably smaller in the hybrids, PBEsol was also run on a 2×2×2 Monkhorst–Pack mesh. The contact term includes VASP's perturbative term for the core's polarisation at N and Pd, which VASP finds with a GGA's potential in every method. It leaves out the frozen core's polarisation at Ga. No quadrupole coupling is given for Pd, as the field gradient there depends too much on the PAW file or on spin–orbit coupling. No zero-field splitting is given, since this method can't give one for spins on heavier atoms or on separate anions. The calculation is scalar-relativistic, with no spin–orbit coupling, and so has no g shift and no orbital term. It has no vibrations either. Nuclear spins, moments and abundances are from EasySpin's table, after Stone (IAEA INDC(NDS)-0658 and 0650).", "lab_check": "For transition-metal guests' own nuclei, the method missed its check against 28 measured couplings: HSE06's median error in a coupling's size was 39%, with 8 within 30%. DD-PBE0's was 39%, r²SCAN's 51% and PBEsol's 48%. Even the 16 d³ and d⁵ ions of V to Fe, which have little orbital moment, were all too small in size in HSE06, by 30 to 57%. The 5 d⁷ and d⁸ ions of Co, Ni and Cu, whose orbital term is left out, were all too large, by 15 to 216%. For nuclei other than transition-metal guests' own, the method passed its check against 73 measured couplings of 45 centres: HSE06's median error in a coupling's size was 7%, with 65 within 30%. DD-PBE0's was 7%, r²SCAN's 10% and PBEsol's 19%. HSE06's median error in 16 measured quadrupole couplings' sizes was 8%, and 58 of 71 centres had the point group of their source's model. Signs weren't checked, and many of the measured values were read from abstracts or from others' tables. Another 8 measured centres have no finished calculation.", "known_error": "In tests in HSE06 on a few centres, the largest coupling of the atom with the most spin changed by up to 7% in a cell twice as large (5 centres, in SiC, AlN, Si₃N₄ and HfO₂), by up to 3% with a higher cutoff and finer grids (9 centres), and by under 1% when relaxed further (10). In the first two of those tests, weaker couplings changed by up to 11% and 6%. All of those were at the Γ point. For five more centres in smaller cells of InGaZnO₄, In₂O₃ and ZnO, three of them at a mean-value point, the higher cutoff and finer grids changed none by over 4%. In narrower gaps the spin reaches further, and the errors are larger: for Se⁺ in Si, in PBEsol, 512 sites on a mesh changed the nearest Si's coupling by about 20%, and a weaker one by over a factor of two. Each PAW file was tested on a few small radicals or free ions, against all-electron X2C in PySCF in the same functional, with the coupling's operator by our own code. Each isotope below has VASP's error in a for the worst test with s-like spin, and for the worst with pure p or d spin, whose a comes from polarisation alone, where there was such a test. Those errors are percentages of the all-electron HSE06 value, and a positive one lies on the side away from zero. With p or d spin, much of r²SCAN's and PBEsol's difference from HSE06 in a is this error in the core's treatment, so b and the atoms' spins compare the functionals more fairly. The field gradients weren't tested in that way. Quadrupole couplings of B, Zn, Ga, Ge and In may be somewhat off. Searching 47 defects again, with three times the random moves, found a state that was over 0.1 eV lower at 5 of their 154 stable charges (3%), all in oxides.", "definitions": "Couplings are for H = S·A·I, with the state's whole spin S, and include the sign of the isotope's magnetic moment. The isotropic part a is the contact term. The axial part b is half of the dipolar principal value of largest size, so an axial tensor has a + 2b along its axis and a − b across it. At g = 2, 28.0 MHz splits a line by 1 mT. Vzz is the electric field gradient's principal value of largest size, and η is |Vxx − Vyy|/|Vzz|. In the methods other than HSE06, b and Vzz are from the principal values whose axes lie nearest to HSE06's. An atom's spin is the net spin, in electrons, of all the space that is nearer to it than to any other atom, so a vacancy's is shared among its neighbours. The parts by angular momentum are those within its PAW sphere, which misses much of a diffuse orbital and can take in some of a neighbour's. Places are in Å from the defect's middle. They and the axes are in the Cartesian frame of the primitive cell below. A small v is a vacancy.", "notes": ["Spin lies in the d shell of Pd. Except in high-spin d⁵ and octahedral d³, the missing orbital term can change its couplings by up to a factor of three, or even their sign."], "structure_in_HSE06": {"in_words": "One Pd lies on a 4-fold site of Ga, with 4 N at 2.14 to 2.16 Å.", "atoms_as_element_x_y_z_spin": ["Pd 0.00 0.00 0.00 1.21", "N -1.76 -1.03 -0.64 0.22", "N -0.05 -0.04 2.13 0.21", "N 1.72 -1.12 -0.65 0.11", "N -0.09 2.06 -0.66 0.11"]}, "spin_on_all_atoms_by_element": {"HSE06": {"Ga": 0.05, "N": 0.74, "Pd": 1.21}, "DD-PBE0": {"Ga": 0.06, "N": 0.78, "Pd": 1.17}, "r²SCAN": {"Ga": 0.05, "N": 0.82, "Pd": 1.13}, "PBEsol": {"Ga": 0.09, "N": 0.88, "Pd": 1.03}, "PBEsol on the mesh": {"Ga": 0.1, "N": 0.88, "Pd": 1.03}}, "isotopes": {"¹⁰⁵Pd": {"I": "5/2", "γ/2π_MHz/T": -1.959, "Q_barn": 0.66, "natural_abundance_percent": 22.33, "tests_on_radicals": {"with pure d spin": {"all_electron_a_in_HSE06_MHz": 134, "VASP's_error_percent": {"HSE06": 2, "r²SCAN": 11, "PBEsol": 0}}}}, "¹⁴N": {"I": "1", "γ/2π_MHz/T": 3.078, "Q_barn": 0.02044, "natural_abundance_percent": 99.632, "tests_on_radicals": {"with s-like spin": {"all_electron_a_in_HSE06_MHz": 127, "VASP's_error_percent": {"HSE06": 2, "r²SCAN": 13, "PBEsol": 5}}, "with pure p spin": {"all_electron_a_in_HSE06_MHz": 26.2, "VASP's_error_percent": {"HSE06": 6, "r²SCAN": 67, "PBEsol": 22}}, "VASP's_error_in_b_in_HSE06_percent": 3}}, "⁶⁹Ga": {"I": "3/2", "γ/2π_MHz/T": 10.248, "Q_barn": 0.171, "natural_abundance_percent": 60.108, "tests_on_radicals": {"with s-like spin": {"all_electron_a_in_HSE06_MHz": 1783, "VASP's_error_percent": {"HSE06": -1, "r²SCAN": -3, "PBEsol": 0}}, "with pure p spin": {"all_electron_a_in_HSE06_MHz": -310, "VASP's_error_percent": {"HSE06": 22, "r²SCAN": 31, "PBEsol": 5}}, "VASP's_error_in_b_in_HSE06_percent": -2}}}, "about_the_shells": "No symmetry was imposed on the runs. The approximate point group has those of the crystal's operations that keep the nearby atoms within 0.07 Å (0.2 Å in a flexible network, if its bonds match), and the main spins and their couplings within 15%, in HSE06 or on a mesh if one was run. Spins and tensors are averaged over it, since the supercell and its k-point often have less symmetry than the defect. Where they split like nuclei by more than that, the group found is too low. A shell is the nuclei of one element that lie about as far from the defect's middle and whose principal values match within about 5% of the largest, by symmetry or by chance. Its values are their mean, and its place, neighbours and axis are those of one of them. Only the defect's own atoms, those with the most spin and the most strongly coupled are given, and none that lies nearly as close to the defect's image in the next cell. The values are for one frozen structure, whose spin can be gathered on fewer atoms than ESR finds. A real centre that hops or tunnels between like distortions shows their average, and one on another of the host's sites may differ.", "approximate_point_group": "Cs", "shells": [{"nucleus": "¹⁰⁵Pd", "count": 1, "role": "the defect's own and the one with the most spin in HSE06", "place_Å": "0.00 0.00 0.00", "neighbours": "4 N at 2.14 to 2.16 Å", "spin_on_each_atom": {"HSE06": 1.206, "DD-PBE0": 1.167, "r²SCAN": 1.128, "PBEsol": 1.028, "PBEsol on the mesh": 1.03}, "spin_in_its_sphere_in_HSE06": {"s": -0.001, "p": 0.03, "d": 1.065, "f": 0.001}, "isotropic_a_MHz": {"HSE06": 73.2, "DD-PBE0": 66.2, "r²SCAN": 74.4, "PBEsol": 33.0, "PBEsol on the mesh": 32.9}, "core's_part_of_a_in_HSE06_MHz": 19.4, "axial_b_MHz": {"HSE06": -11.6, "DD-PBE0": -11.6, "r²SCAN": -10.3, "PBEsol": -11.3, "PBEsol on the mesh": -11.3}, "principal_values_in_HSE06_MHz": [87.7, 82.1, 50.0], "axis_of_b_in_HSE06": "0.49 0.28 0.82"}, {"nucleus": "¹⁴N", "count": 1, "place_Å": "-1.76 -1.03 -0.64", "from_the_nearest_atom_with_the_most_spin_Å": 2.14, "neighbours": "3 Ga at 1.90 to 1.91 Å and 1 Pd at 2.14 Å", "spin_on_each_atom": {"HSE06": 0.219, "DD-PBE0": 0.225, "r²SCAN": 0.233, "PBEsol": 0.239, "PBEsol on the mesh": 0.238}, "spin_in_its_sphere_in_HSE06": {"s": 0.014, "p": 0.145}, "isotropic_a_MHz": {"HSE06": 16.8, "DD-PBE0": 16.1, "r²SCAN": 19.1, "PBEsol": 13.9, "PBEsol on the mesh": 14.0}, "core's_part_of_a_in_HSE06_MHz": -5.37, "axial_b_MHz": {"HSE06": 5.16, "DD-PBE0": 5.26, "r²SCAN": 5.42, "PBEsol": 5.26, "PBEsol on the mesh": 5.26}, "principal_values_in_HSE06_MHz": [27.2, 12.2, 11.2], "axis_of_b_in_HSE06": "0.81 0.47 0.34", "quadrupole_coupling_eQVzz/h_MHz": {"HSE06": 0.4, "DD-PBE0": 0.44, "r²SCAN": 0.43, "PBEsol": 0.56, "PBEsol on the mesh": 0.59}, "η_in_HSE06": 0.8}, {"nucleus": "¹⁴N", "count": 1, "place_Å": "-0.05 -0.04 2.14", "from_the_nearest_atom_with_the_most_spin_Å": 2.14, "neighbours": "3 Ga at 1.91 Å and 1 Pd at 2.14 Å", "spin_on_each_atom": {"HSE06": 0.206, "DD-PBE0": 0.212, "r²SCAN": 0.22, "PBEsol": 0.228, "PBEsol on the mesh": 0.227}, "spin_in_its_sphere_in_HSE06": {"s": 0.014, "p": 0.134}, "isotropic_a_MHz": {"HSE06": 17.3, "DD-PBE0": 16.6, "r²SCAN": 19.6, "PBEsol": 14.7, "PBEsol on the mesh": 14.7}, "core's_part_of_a_in_HSE06_MHz": -4.97, "axial_b_MHz": {"HSE06": 4.8, "DD-PBE0": 4.9, "r²SCAN": 5.08, "PBEsol": 4.95, "PBEsol on the mesh": 4.96}, "principal_values_in_HSE06_MHz": [26.9, 13.0, 12.0], "axis_of_b_in_HSE06": "0.02 0.01 1.00", "quadrupole_coupling_eQVzz/h_MHz": {"HSE06": 0.29, "DD-PBE0": 0.33, "r²SCAN": 0.32, "PBEsol": 0.47, "PBEsol on the mesh": 0.48}, "η_in_HSE06": 0.32}, {"nucleus": "⁶⁹Ga", "count": 2, "place_Å": "-1.64 -2.80 0.04", "from_the_nearest_atom_with_the_most_spin_Å": 3.24, "neighbours": "4 N at 1.90 to 1.96 Å", "spin_on_each_atom": {"HSE06": 0.002, "DD-PBE0": 0.002, "r²SCAN": 0.002, "PBEsol": 0.004, "PBEsol on the mesh": 0.004}, "spin_in_its_sphere_in_HSE06": {"s": -0.002, "p": -0.002, "d": 0.004}, "isotropic_a_MHz": {"HSE06": -17.3, "DD-PBE0": -16.5, "r²SCAN": -20.4, "PBEsol": -14.9, "PBEsol on the mesh": -14.5}, "axial_b_MHz": {"HSE06": 0.52, "DD-PBE0": 0.53, "r²SCAN": 0.6, "PBEsol": 0.62, "PBEsol on the mesh": 0.62}, "principal_values_in_HSE06_MHz": [-18.3, -17.4, -16.3], "quadrupole_coupling_eQVzz/h_MHz": {"HSE06": -13.1, "DD-PBE0": -12.9, "r²SCAN": -12.7, "PBEsol": -12.2, "PBEsol on the mesh": -12.3}, "η_in_HSE06": 0.23}, {"nucleus": "⁶⁹Ga", "count": 2, "place_Å": "1.54 -0.97 2.64", "from_the_nearest_atom_with_the_most_spin_Å": 3.2, "neighbours": "4 N at 1.91 to 1.97 Å", "spin_on_each_atom": {"HSE06": 0.002, "DD-PBE0": 0.002, "r²SCAN": 0.002, "PBEsol": 0.004, "PBEsol on the mesh": 0.004}, "spin_in_its_sphere_in_HSE06": {"s": -0.002, "p": -0.001, "d": 0.003}, "isotropic_a_MHz": {"HSE06": -14.5, "DD-PBE0": -13.8, "r²SCAN": -16.9, "PBEsol": -12.6, "PBEsol on the mesh": -12.0}, "axial_b_MHz": {"HSE06": -0.54, "DD-PBE0": -0.59, "r²SCAN": -0.57, "PBEsol": -0.78, "PBEsol on the mesh": -0.77}, "principal_values_in_HSE06_MHz": [-15.6, -14.3, -13.7], "axis_of_b_in_HSE06": "0.64 0.77 0.04", "quadrupole_coupling_eQVzz/h_MHz": {"HSE06": -12.3, "DD-PBE0": -12.1, "r²SCAN": -11.9, "PBEsol": -11.4, "PBEsol on the mesh": -11.5}, "η_in_HSE06": 0.48}, {"nucleus": "⁶⁹Ga", "count": 1, "place_Å": "-1.65 -0.96 -2.55", "from_the_nearest_atom_with_the_most_spin_Å": 3.19, "neighbours": "4 N at 1.91 to 1.95 Å", "spin_on_each_atom": {"HSE06": 0.004, "DD-PBE0": 0.005, "r²SCAN": 0.004, "PBEsol": 0.007, "PBEsol on the mesh": 0.007}, "spin_in_its_sphere_in_HSE06": {"s": -0.001, "p": -0.001, "d": 0.004}, "isotropic_a_MHz": {"HSE06": -10.5, "DD-PBE0": -9.48, "r²SCAN": -12.7, "PBEsol": -6.92, "PBEsol on the mesh": -6.42}, "axial_b_MHz": {"HSE06": 0.89, "DD-PBE0": 0.97, "r²SCAN": 1.04, "PBEsol": 1.24, "PBEsol on the mesh": 1.25}, "principal_values_in_HSE06_MHz": [-12.0, -10.8, -8.72], "axis_of_b_in_HSE06": "-0.62 -0.36 0.70", "quadrupole_coupling_eQVzz/h_MHz": {"HSE06": -8.42, "DD-PBE0": -8.28, "r²SCAN": -8.03, "PBEsol": -7.8, "PBEsol on the mesh": -7.75}, "η_in_HSE06": 0.05}, {"nucleus": "⁶⁹Ga", "count": 1, "place_Å": "-0.05 -0.04 -5.13", "from_the_nearest_atom_with_the_most_spin_Å": 5.13, "neighbours": "4 N at 1.95 to 1.96 Å", "spin_on_each_atom": {"HSE06": 0.003, "DD-PBE0": 0.003, "r²SCAN": 0.003, "PBEsol": 0.004, "PBEsol on the mesh": 0.004}, "spin_in_its_sphere_in_HSE06": {"s": 0.001, "p": 0.002}, "isotropic_a_MHz": {"HSE06": 7.82, "DD-PBE0": 8.76, "r²SCAN": 10.8, "PBEsol": 13.2, "PBEsol on the mesh": 11.7}, "axial_b_MHz": {"HSE06": 0.77, "DD-PBE0": 0.79, "r²SCAN": 0.85, "PBEsol": 0.9, "PBEsol on the mesh": 0.9}, "principal_values_in_HSE06_MHz": [9.35, 7.06, 7.05], "axis_of_b_in_HSE06": "-0.06 -0.03 1.00", "quadrupole_coupling_eQVzz/h_MHz": {"HSE06": 0.48, "DD-PBE0": 0.44, "r²SCAN": 0.53, "PBEsol": 0.3, "PBEsol on the mesh": 0.32}}, {"nucleus": "¹⁴N", "count": 2, "place_Å": "1.72 -1.12 -0.65", "from_the_nearest_atom_with_the_most_spin_Å": 2.15, "neighbours": "3 Ga at 1.87 to 1.91 Å and 1 Pd at 2.15 Å", "spin_on_each_atom": {"HSE06": 0.112, "DD-PBE0": 0.116, "r²SCAN": 0.123, "PBEsol": 0.129, "PBEsol on the mesh": 0.127}, "spin_in_its_sphere_in_HSE06": {"s": 0.004, "p": 0.071}, "isotropic_a_MHz": {"HSE06": 4.83, "DD-PBE0": 4.48, "r²SCAN": 6.42, "PBEsol": 3.42, "PBEsol on the mesh": 3.55}, "core's_part_of_a_in_HSE06_MHz": -2.73, "axial_b_MHz": {"HSE06": 2.23, "DD-PBE0": 2.28, "r²SCAN": 2.41, "PBEsol": 2.32, "PBEsol on the mesh": 2.31}, "principal_values_in_HSE06_MHz": [9.28, 3.38, 1.82], "axis_of_b_in_HSE06": "0.88 -0.04 -0.47", "quadrupole_coupling_eQVzz/h_MHz": {"HSE06": -1.01, "DD-PBE0": -0.99, "r²SCAN": -1.0, "PBEsol": -0.84, "PBEsol on the mesh": -0.88}, "η_in_HSE06": 0.06}], "agreement_between_methods": {"about": "Each is against HSE06. The overlap is 1 − Σ|s − s′|/Σ(|s| + |s′|) over all atoms, and is 1 where their spins are the same. The counts and the mean are over the shells above that have a principal value of 5 MHz or more in HSE06, and the mean is of the changes' sizes, in the principal value whose axis lies nearest to that of HSE06's largest.", "DD-PBE0": {"overlap_of_the_atoms'_spins": 0.98, "shells_with_the_same_sign_of_a": "8 of 8", "same_strongest_shell": true, "mean_change_in_the_largest_principal_value_percent": 5}, "r²SCAN": {"overlap_of_the_atoms'_spins": 0.96, "shells_with_the_same_sign_of_a": "8 of 8", "same_strongest_shell": true, "mean_change_in_the_largest_principal_value_percent": 16}, "PBEsol": {"overlap_of_the_atoms'_spins": 0.91, "shells_with_the_same_sign_of_a": "8 of 8", "same_strongest_shell": true, "mean_change_in_the_largest_principal_value_percent": 23}}, "host_crystal": {"space_group": "P6_3mc", "primitive_cell_Å": ["3.1839 0.0000 0.0000", "-1.5920 2.7574 0.0000", "0.0000 0.0000 5.1846"], "supercell_matrix": [[3, -1, 1], [-2, -3, 2], [1, -2, -2]], "nearest_image_Å": 12.6}, "run_times": ["a rough start in PBEsol or PBEsol+U, an HSE06 relaxation, and the couplings in HSE06 and then in the three other methods, and in PBEsol on a mesh, in VASP (156 atoms): 22,080 s on 32 vCPUs (Intel Xeon)."]}